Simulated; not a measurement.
{"formula": "Mg3Sn2", "space_group": "R-3c", "property": "orbital make-up of the electronic states", "method": {"name": "r²SCAN, with Löwdin's projections of the states", "program": "our DFT code", "known_error": "In our tests on 61 crystals, our DFT code and VASP agreed within 0.05 eV on a centre and 1 point on a share nine times in ten, but another choice of orbitals often changes a share by 10 to 60% of itself, and typically moves a centre by 0.1 eV, or by 0.3 for an early metal's d and 0.7 for a metal's p."}, "notes": ["Our DFT code projects the states on free atoms' orbitals, made orthogonal by Löwdin's method, and our own script averages over energy, so counts and shares are approximate.", "A shell's centre is the mean energy of the middle 80% of its filled states, over all its element's atoms, and its marks are the means around their 10% and 90% points. Its count includes its share of the bonds, so a formally empty shell has one too.", "Energies are from the Fermi level, and states are counted down to −17 eV. A shell may have gaps between its marks, so its centre is a mean and needn't be a level. Weight in a distant band can pull a mark far out, and the centre too.", "Densities of states are of both spins, and are converged to about 5%, except beside narrow peaks and in dips. Those at the Fermi level are averaged over about 0.1 eV, so beside a steep edge they take in its tail.", "The rest of the states lies in shells that aren't named, such as most elements' outer s, or in no orbital, as between the atoms. Most metals' empty p shells aren't projected on, so their neighbours' counts and shares take in part of that weight.", "These states are calculated without spin–orbit coupling, which would split Sn 5p.", "The remaining notes are on the crystal's structure and ground state.", "r²SCAN puts grey tin, the reference for Sn, about 0.1 eV per atom too far below white tin, the metal (against the real difference in Mehl et al., arXiv:2010.07168). So a metal's formation energy can be about 0.1 eV too high for each Sn atom, as our fit to measured intermetallics also finds, with a wide scatter. That changes its energy above the hull only where elemental Sn is a competing phase."], "structure": {"cell": {"a": 7.992, "c": 13.614}, "sites": [["Mg", "18e", 0.2828, 0, 0.25], ["Sn", "12c", 0, 0, 0.1088]], "relaxed_in": "r²SCAN", "starting_structure": "a calculated one from the Alexandria database"}, "values": {"filled_shells": {"Sn 5s": {"electrons_per_atom": 1.7, "centre_eV": -7.56, "lower_mark_eV": -9.1, "upper_mark_eV": -3.7}, "Sn 5p": {"electrons_per_atom": 4.0, "centre_eV": -2.4, "lower_mark_eV": -5.0, "upper_mark_eV": -0.6}}, "states_at_the_fermi_level_per_eV_per_atom": 0.16, "mean_states_per_eV_per_atom_in_ranges_from_the_fermi_level": {"−1.5 to 0 eV": 0.39, "−0.3 to 0 eV": 0.21, "0 to 0.3 eV": 0.081, "0 to 1.5 eV": 0.24}, "shares_at_the_fermi_level_percent": {"Sn 5p": 80, "Sn 5s": 4, "the rest": 15}, "states_at_the_fermi_level_per_eV_per_atom_of_its_element": {"Sn 5s": 0.016, "Sn 5p": 0.32}}, "ground_state": {"method": "r²SCAN", "program": "our DFT code", "energy_above_hull_meV_per_atom": 86, "magnetic_order": "none"}, "notes_on_the_results": {"notes": ["Within 1.5 eV of the Fermi level the density of states, per eV and atom and averaged over about 0.1 eV, is highest (0.52) at the lower end of that range. Within 1.5 eV of the Fermi level it is lowest (0.062) at +0.20 eV."]}, "run_times": {"this_property": ["Our DFT code, r²SCAN single point with density of states (10 atoms, 6×6×6 k-mesh, 11×11×11 k-mesh for the density of states): 18 s on 16 vCPUs (AMD EPYC)."]}}